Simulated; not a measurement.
{"formula": "Tl2PaF7", "space_group": "C2/c", "property": "Bader charges", "method": {"name": "r²SCAN, with Bader's analysis of the density", "program": "our DFT code", "known_error": "In our tests on over 100 crystals, our DFT code's and VASP's mean charges of an element differed by 0.01 e in the median, and by about 0.3 e at most, in perchlorates, where our DFT code's match a calculation with all the electrons."}, "notes": ["A Bader charge is not an oxidation state: in a salt it's usually smaller, and in an alloy it also counts how the atoms share the space.", "Our own script averages the atoms' charges, and gives any maximum of the density on a bond between two like atoms of a non-metal or metalloid to those atoms.", "The values leave out spin–orbit coupling.", "The remaining notes are on the crystal's structure and ground state.", "Few compounds of Pa have been made, so a missing competing phase is likelier than usual.", "Where empty 5f levels set the gap, that in r²SCAN can be far narrower than a hybrid functional's, and we haven't tested it against measurement.", "With spin–orbit coupling a gap in r²SCAN is usually too narrow, so it needn't be nearer the real one than the gap without."], "values": {"mean_charges_e": {"Tl": 0.92, "Pa": 3.31, "F": -0.74}, "mean_basin_volumes_Å3": {"Tl": 28.3, "Pa": 13.8, "F": 13.7}}, "structure": {"cell": {"a": 14.181, "b": 6.98, "c": 8.171, "beta": 124.7}, "sites": [["Tl", "8f", 0.1706, 0.0077, 0.1021], ["Pa", "4e", 0, 0.4751, 0.25], ["F", "4e", 0, 0.1565, 0.25], ["F", "8f", 0.0718, 0.3717, 0.0777], ["F", "8f", 0.1098, 0.2856, 0.7915], ["F", "8f", 0.1711, 0.3819, 0.4861]], "relaxed_in": "r²SCAN", "starting_structure": "a calculated one from the Alexandria database"}, "ground_state": {"method": "r²SCAN", "program": "our DFT code", "energy_above_hull_meV_per_atom": 0, "magnetic_order": "none"}, "run_times": {"this_property": ["Our DFT code, r²SCAN single point with Bader charges (20 atoms, 135 k-points): 9 s on 16 vCPUs (AMD EPYC)."]}}